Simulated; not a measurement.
{"formula": "ZrTeS", "space_group": "P3m1", "property": "plasma frequency and Fermi velocity", "method": {"name": "r²SCAN+rVV10", "program": "The DFT code and BoltzTraP2 26.3.1", "known_error": "In our tests on 28 metals, its plasma frequencies missed the measured ones by 13% in the median and were mostly too high, most of all in the magnets Fe and FeSn, at 1.7 and 2.6 times the measured."}, "notes": ["BoltzTraP2 interpolated the bands from 806 irreducible k-points. The sums over the Fermi surface are at 300 K, without spin–orbit coupling. The plasma frequency is Drude's, unscreened. All electrons are taken to have one mean free path λ, which isn't calculated. Correlations that make electrons heavier are left out."], "caution": "Some of these results are doubtful; see the notes after them.", "structure": {"cell": {"a": 3.832, "c": 6.36}, "sites": [["Zr", "1a", 0, 0, 0], ["Te", "1b", "1/3", "2/3", 0.2981], ["S", "1c", "2/3", "1/3", 0.7974]], "relaxed_in": "r²SCAN+rVV10", "starting_structure": "a calculated one, made by putting other elements into a structure from the Materials Project or the Crystallography Open Database and relaxing it with the learned potential PET-OMat"}, "values": {"plasma_frequency_eV": 0.39, "rms_fermi_velocity_1e5_m_per_s": 2.3, "resistivity_times_mean_free_path_1e-16_ohm_m2": 883, "lowest_plasma_frequency_eV": 0.14, "highest_plasma_frequency_eV": 0.46, "resistivity_times_mean_free_path_along_best_axis_1e-16_ohm_m2": 643, "resistivity_times_mean_free_path_along_worst_axis_1e-16_ohm_m2": null}, "ground_state": {"method": "r²SCAN+rVV10", "program": "dft", "energy_above_hull_meV_per_atom": 7, "magnetic_order": "none"}, "notes_on_the_results": {"notes": ["The plasma frequency is 0.46 eV in the ab plane and 0.14 along c, with a root mean square of 0.39. On their own k-mesh, these sums have 0.029 states per eV and atom at the Fermi level.", "The resistivity times λ is 643 × 10⁻¹⁶ Ω m² in the ab plane and 3500 along c, with a harmonic mean of 883. A product of over 999 isn't given as a value, since it is only rough, and the k-mesh's noise can make it far too low.", "A plasma frequency under 0.2 eV may be mostly the k-mesh's noise.", "In this method it has few carriers, whose number rests on a slight overlap of the bands, so these figures are only rough.", "The remaining notes are on the crystal's structure and ground state.", "The ground state's bands, in r²SCAN+rVV10, touch or overlap only slightly, and that functional can close a real gap.", "Spin–orbit coupling takes the ground state's density of states at the Fermi level from 0.04 to 0.12 per eV per atom."]}, "run_times": {"this_property": ["r²SCAN+rVV10 single point with band energies, 4 runs (3 atoms, 600 k-points): from 11 s (bands at 119 k-points) to 19 s (bands at 320 k-points) on 4 vCPUs (AMD EPYC), summing to 60 s.", "r²SCAN+rVV10 single point with band energies (3 atoms, 600 k-points, bands at 806 k-points): 12 s on 16 vCPUs (AMD EPYC).", "BoltzTraP2, band interpolation and Boltzmann transport, 3 runs (3 atoms, 3 bands): from 3 s (119 irreducible k-points) to 5 s (806 irreducible k-points) on 4 vCPUs (Intel Xeon), summing to 11 s.", "Together these used 7.9 vCPU-minutes."]}}